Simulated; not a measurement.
{"material": "amorphous SiO₂/largely crystalline HfO₂ with an oxide layer of 50% Li and 50% Sc", "family": "dipole layers between amorphous silica and largely crystalline hafnia", "design": {"dopant": "Sc", "codopant": "Li", "share": 50}, "added_cations_1e14_per_cm2": {"Li": 3.63, "Sc": 3.63}, "method": "Learned potentials made this structure. NEP89 quenched the two films, and PET-MAD relaxed them, and then, with every mass set to 25 u, melted the middle of the stack at 5000 K, held it at 3200 K for 4.5 ps, cooled it to 1400 K in 9 ps and then to 100 K, and relaxed it. r²SCAN in our DFT code at 500 eV (PAW, Γ point, dipole correction) then relaxed it for up to 12 steps, towards 0.12 eV/Å. Atoms tagged 0 stayed where the potentials put them, and those tagged 2 moved as one body. The undoped stacks' and crystalline oxides' values were calculated beforehand in our DFT code, with the same PAW files. A threshold shift is the vacuum step of a blank, which is the same stack with a layer of HfO₂, less this stack's.", "check_against_measurements": {"summary": "This method missed its check against measured shifts twice. At first, against the stack with no layer, only three of La, Al, Y, Mg and Sc had the right sign, where four were asked. The blank was brought in after that, and Ti, Ta, Sr and three lanthanides were tried, the last with Y standing in for them in the melt. Differences between layers were then 0.32 V off (root mean square), where 0.25 was allowed and predicting no change gives 0.44. Against the blank, ten of the 11 shifts were too negative, and two of the three measured as positive weren't reproduced. The most negative shift was about twice the largest reported for it, and for the four new elements with negative measured shifts, differences were no better than predicting none. So the check supports a large change's direction, and not its size. Most measured doses are unknown, and two values are inferred from abstracts. The other elements, and the gap, thickness and energy, are unchecked.", "properties": {"threshold shift": {"bar": "missed, with differences between layers 0.32 V off, where 0.25 was allowed and predicting no change gives 0.44, and two of three measured positive shifts not reproduced", "least_change_taken_as_resolved": "0.75 V"}}}, "limits": "There is no silicon channel, gate metal or fixed charge, and the layer was put at the interface by hand. The potentials have no explicit long-range electrostatics. PET-MAD's energies favour large dipoles more than r²SCAN's do, so it probably exaggerates differences between layers. The slab's free faces can set its gap. The melt's height is fixed by an assumed volume for each oxide, which the added thickness mostly repeats.", "zero_of_the_shifts": "The blank only adds HfO₂ to HfO₂, which should shift nothing, yet its vacuum step lies 0.26 ± 0.05 V from that of the stack with no layer, for an unknown cause. So the zero of these shifts is unsure by about that much, and those from the blank were mostly more negative than the measured ones.", "cells": 128, "threshold_shift_V": {"mean": -0.654, "standard_error": 0.082}, "added_thickness_angstrom": {"mean": 1.522, "standard_error": 0.023}, "slab_gap_r2SCAN_plus_HSE06_opening_eV": {"mean": 4.931, "standard_error": 0.06}, "energy_per_cation_from_crystalline_oxide_eV": {"mean": -0.225, "standard_error": 0.029}, "single_cells_shifts_V": [0.93, 0.19, -1.31, 1.73, -0.37, 0.34, -1.11, -0.31, -2.39, 0.05, -1.12, -0.94, 0.24, -1.56, -1.43, -1.93, -1.7, -1.01, -1.18, -0.84, -2.09, -1.04, 0.43, 0.81, 0.21, 0.48, -0.81, -1.93, -0.6, -0.33, 0.09, -0.9, -2.26, -0.41, -0.42, -1.15, -1.09, 0.29, -1.54, -1.45, 0.36, 0.24, -1.43, -2.06, -1.58, 0.56, -0.69, 0.87, -1.22, -0.14, -0.92, -0.41, -1.22, -0.4, -0.44, -0.57, -2.05, 0.44, 0.37, -0.65, -0.55, 0.18, -0.84, -0.17, -0.92, -0.64, 0.25, -0.48, -0.68, 0.09, -0.27, 1.13, 0.92, -0.61, -1.83, -0.9, -1.88, -0.24, -1.81, -1.44, -2.09, 0.57, -2.35, -0.8, -0.35, -1.31, -0.13, 1.03, -1.41, -0.84, -0.22, -1.16, 0.09, -0.62, -0.88, -0.58, -2.58, -2.29, 0.64, -1.03, -0.26, -1.6, 0.88, -0.6, -0.5, 0.17, -1.52, 0.53, 0.04, -0.05, -0.4, -0.78, -2.33, -3.26, -1.82, -0.58, -1.89, -1.03, -0.71, -1.73, 0.71, -0.62, 0.87, -0.28, -0.78, -0.44, -0.52, 0.2], "report": "Means over 128 cells, each ± its standard error. Learned potentials melted, quenched and relaxed them, and r²SCAN relaxed their middles further.\nThreshold shift from the blank: −0.65 ± 0.08 V. Single cells scatter by 0.93 V, with quartiles of −1.24, −0.62 and +0.06 V.\nThat is a dipole of −0.24 ± 0.03 D for each added cation, counted positive where the hafnia's side is positive.\nFrom the stack with no layer, the shift would be −0.39 ± 0.08 V. The check against measurements didn't settle which zero is better.\nFormal ionic charges on the same atoms, with no electronic screening, would give −0.83 ± 0.30 V from the blank.\nIn 4 of the cells, HSE06 at fixed atoms moves the shift by +0.06 ± 0.04 V. That isn't included.\nNo measured shift was compared for Li.\nMeasured with Sc alone, in other stacks: −0.05 V for a whole film of its oxide, with fixed charge taken out (Adachi et al., ECS Transactions 11(4), 157, 2007).\nLi: effective coordination number 3.1, with Li–O bonds of 1.96 Å. Of its oxygens, 62% also bind Si and 50% Hf. Its depths have a standard deviation of 2.6 Å.\nSc: effective coordination number 4.7, with Sc–O bonds of 2.06 Å. Of its oxygens, 48% also bind Si and 62% Hf. Its depths have a standard deviation of 1.8 Å.\nAgainst the stack with no layer, Si–O–Si bridges change by −2.8 ± 0.2 a cell, and oxygens on just one Si by +5.7 ± 0.4. Against the blank, whose HfO₂ itself opens about two bridges, they change by −0.8 ± 0.2 and +1.6 ± 0.4.\nThickness added to the stack with no layer: +1.52 ± 0.02 Å. The melt was held 1.55 Å taller, by an assumed 21.3 Å³ for each added cation with its oxygen, so this thickness mostly repeats an input.\nGap of the whole slab: 4.93 ± 0.06 eV, against 5.09 in the blank. It is r²SCAN's mean of 3.90 eV, plus the 1.03 eV that HSE06 adds in 4 of the cells.\nIn r²SCAN the highest filled state lies 94% on O, with 33% in the two unmelted outer layers. In r²SCAN the lowest empty state lies 43% on O, 39% on Hf, 11% on Sc, 6% on Si, with 60% in the two unmelted outer layers. A state's shares are as our DFT code divides it among the atoms, and another division would give other shares.\nEnergy to take in a cation from Li₂O (space group 225, relaxed in r²SCAN in VASP) and Sc₂O₃ (space group 206, relaxed in r²SCAN in VASP): −0.22 ± 0.03 eV. It includes what the fast quench leaves in the glass.\nr²SCAN's root mean square force on the melted atoms was 0.19 eV/Å before it relaxed them. The largest force left in a cell has a median of 0.10 eV/Å, and is at most 1.06.", "run_times": ["melt and quench of 2 cells with the learned potential PET-MAD, 64 runs (160 atoms): 2,253 to 5,041 s each on 4 vCPUs (AMD EPYC, Intel Xeon).", "r²SCAN relaxation in our DFT code, 128 runs (160 atoms): 98 to 742 s each on 16 vCPUs (AMD EPYC, Intel Xeon).", "HSE06 single point in our DFT code, 4 runs (160 atoms): 437 to 565 s each on 16 vCPUs (AMD EPYC)."]}